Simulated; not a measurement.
{"formula": "Ag4Zn", "space_group": "I4/m", "property": "optical response and colour of a metal", "method": {"name": "r²SCAN", "program": "dft", "known_error": "In our tests on 21 metals, its reflectance near 633 nm missed the measured one by 4 percentage points in the median, but by 19 to 28 in copper, TiN and AuAl₂, and in an earlier test by 38 in VN."}, "notes": ["The spectrum is that of independent particles, without local fields or spin–orbit coupling. The free electrons' damping isn't calculated, but taken as 0.1 eV. The transitions between bands are smeared by 0.1 eV, and their lifetimes, which would smooth peaks and dips, are left out.", "A reflectance is a flat surface's at normal incidence, and the colour is that of its mirror reflection in daylight. They and ε are means over polarisations. The film is free-standing and has that mean ε, and the sunlight is AM1.5G. The sphere is far smaller than the wavelength, and a value for a range is a mean over photon energy.", "r²SCAN puts the filled d bands of Ag too high, so any transitions from them begin too low, in a true metal by some tenths of an eV.", "The lowest plasmon is taken as the first energy at which ε₁ rises through zero with an ε₂ under 2, or under 5 if that zero is sharp."], "values": {"unscreened_plasma_energy_of_free_electrons_eV": 9.2, "polarisation_of_plasmon_and_onset": "none, as they are those of the mean ε", "lowest_plasmon_eV": null, "interband_onset_eV": null, "reflectance_percent": {"450 nm": 66, "550 nm": 94, "633 nm": 96, "650 nm": 96}, "permittivity_at_633_nm": {"ε1": -18, "ε2": 1.7}, "interband_ε2": {"0.5 eV": 38, "0.75 eV": 7.6, "1 eV": 2.9, "1.25 eV": 1.4, "1.5 eV": 0.86, "2 eV": 0.59, "3 eV": 3.8, "5 eV": 3.8}, "plasmonic_quality_−ε1/ε2_at_633_nm": 11, "colour_CIELAB": {"L*": 97, "a*": -6, "b*": 18, "C*": 19}, "sunlight_absorbed_by_an_opaque_piece_percent": 10, "daylight_through_a_10_nm_film_percent": 56, "width_of_hyperbolic_range_eV": 0.0, "absorption_of_a_small_sphere_in_water_um2_per_um3": {"400 to 700 nm": 36, "700 to 1350 nm": 0.42}, "mean_interband_ε2_from_800_to_2500_nm": 6.4}, "structure": {"cell": {"a": 6.382, "c": 4.087}, "sites": [["Ag", "8h", 0.202, 0.3964, 0], ["Zn", "2a", 0, 0, 0]], "relaxed_in": "r²SCAN", "starting_structure": "a calculated one from the Alexandria database"}, "ground_state": {"method": "r²SCAN", "program": "dft", "energy_above_hull_meV_per_atom": 16, "magnetic_order": "none"}, "notes_on_the_results": {"notes": ["The free electrons' plasma energy is 9.20 eV (9.2 across c and 9.3 along c). The mean ε₁ first rises through zero at 7.07 eV, but with an ε₂ of 2.1 that is too damped to count as a plasmon. With such a loss a zero counts only if its width is under a fifth of its energy, and this one's width is 4.45 eV. The mean ε has no plasmon up to 23 eV.", "Up to 8 eV, the mean ε₂ of the transitions between bands has a local peak of 4.7 at 3.6 eV. It is already over 1 at 0.3 eV, the lowest energy that is looked at, so no onset is given. But it falls under 1 higher up. Counting only energies below 5 eV, it stays there longest from 1.43 eV, and that stretch ends at 2.53 eV.", "Between 0.5 and 5 eV, a small sphere of it in water absorbs with its most prominent peak at 2.76 eV, where its cross-section for each volume is 98 μm² per μm³ and ε is −4.4 + 2.7i. The sphere's plasmon needs ε₁ near −3.5 and a small ε₂."]}, "run_times": {"this_property": ["r²SCAN single point with independent-particle optics (5 atoms, 768 k-points, 384-point k-mesh for the optics, 72 bands, k·p interpolation between the k-points): 46 s on 4 vCPUs (AMD EPYC)."]}}